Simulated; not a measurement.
{"formula": "CaFeSn2O6", "space_group": "P4_2/nmc", "property": "lattice thermal conductivity", "of": {"temperature_K": 600}, "method": {"name": "the phonons' Boltzmann equation with three-phonon, four-phonon and isotope scattering but none by spins, and wave-like tunnelling between branches, on forces from r²SCAN+U", "program": "The DFT code, phono3py 4.13 and FourPhonon 1.3, with our own scripts for the force constants", "known_error": "In our test of r²SCAN near 300 K on 7 crystals with such strongly damped phonons, it was typically a factor of 1.4 from the measured value, and mostly too low. None of those was a metal or a magnet, or held hydrogen."}, "notes": ["The crystal is taken as perfectly ordered, and any mixing of its elements on one kind of site, as in a solid solution, would usually lower the conductivity, and greatly if their masses differ widely.", "The conductivity is a mean over directions, for the perfect lattice as it is at 0 K, whether or not that survives to this temperature.", "The force constants were fitted to the forces in 36 randomly displaced supercells, with Born charges found by perturbation theory with PBEsol+U, on the crystal as relaxed in that, with a U of 3.5 eV on Fe.", "The forces are those of the ferromagnetic state that was calculated, at 0 K. Heat that the spins carry is left out, and so is their scattering of phonons. That scattering would lower the lattice's part, above all where the spins are disordered. In our test at 300 K, MnF₂, MnO and MnTe, and NiO and Fe₂O₃ with a U, came out at 0.7 to 1.4 times their measured conductivities, but Cr₂O₃ at 3.4 times.", "The strongest bonds set the cubic forces' share, which says little of a loosely held atom.", "The carriers' medians are weighted by the heat that each mode carries, and that of the free path needn't be the product of the other two. These medians follow whichever modes still carry the heat, so more scattering can raise them.", "Branches are counted from the lowest at each wavevector.", "The phonons' mesh has 125 wavevectors, and a listed mode's share of the heat is that of all its equivalent wavevectors together. The modes nearest Γ also stand for the longer waves that the mesh misses, so their shares, and those of the lowest frequencies, depend on the mesh. The four-phonon rates are sampled at random, so the lifetime and share of a mode that is scattered mostly that way can be far off.", "Tunnelling between branches is in the conductivity, and is left out of the shares of the heat and of the medians.", "An element's sites are numbered in the order in which the structure lists them.", "The heat capacity and the diffusivity too are the vibrations' alone.", "Wavevectors q are in the reciprocal axes of the conventional cell.", "The values leave out spin–orbit coupling.", "The remaining notes are on the crystal's structure and ground state.", "In our tests on oxides, the gap in r²SCAN with a U missed measured ones by 0.5 eV on average, and was about as often too wide as too narrow.", "r²SCAN+U can choose the wrong magnetic order, or give one to a crystal that really has none."], "caution": "Some of these results are doubtful; see the notes after them.", "values": {"conductivity_W_per_m_K": 2.5, "conductivity_by_axis_W_per_m_K": null, "isotopically_pure_conductivity_W_per_m_K": 2.5, "conductivity_in_100_nm_grains_W_per_m_K": 2.2, "frequency_below_which_heat_is_carried_in_100_nm_grains_cm-1": {"50%": 77, "90%": 508}, "percent_of_heat_by_the_lowest_three_branches_in_100_nm_grains": 51, "lattice_thermal_diffusivity_mm2_per_s": 0.75, "isochoric_heat_capacity_MJ_per_m3_K": 3.27, "heat_carriers": {"median_free_path_nm": 11, "median_speed_km_per_s": 3.5, "median_lifetime_ps": 3.5, "percent_of_heat_capacity_that_carries_half_the_heat": 0.41}, "frequency_below_which_heat_is_carried_cm-1": {"50%": 61, "90%": 389}, "percent_of_heat_by_frequency_cm-1": {"0 to 100": 65, "100 to 200": 15, "200 to 300": 6, "300 to 400": 3, "400 to 500": 1, "500 to 600": 5, "over 600": 3}, "percent_of_heat_by_branch": {"1": 20, "2": 23, "3": 17, "4": 1, "5": 3, "6": 2, "7 to 120": 34}, "modes_that_carry_the_most_heat": [{"branch": 3, "at": "q = (1/5, 0, 0)", "equivalent_wavevectors": 4, "frequency_cm-1": 61, "speed_km_per_s": 6.9, "lifetime_ps": 5.0, "percent_of_heat": 8.6}, {"branch": 1, "at": "q = (1/5, 0, 0)", "equivalent_wavevectors": 4, "frequency_cm-1": 32, "speed_km_per_s": 3.5, "lifetime_ps": 14, "percent_of_heat": 6.5}, {"branch": 3, "at": "q = (0, 0, 1/5)", "equivalent_wavevectors": 2, "frequency_cm-1": 60, "speed_km_per_s": 6.8, "lifetime_ps": 7.9, "percent_of_heat": 6.5}, {"branch": 1, "at": "q = (1/5, 0, 1/5)", "equivalent_wavevectors": 8, "frequency_cm-1": 44, "speed_km_per_s": 3.5, "lifetime_ps": 8.2, "percent_of_heat": 6.1}, {"branch": 2, "at": "q = (1/5, 0, 0)", "equivalent_wavevectors": 4, "frequency_cm-1": 32, "speed_km_per_s": 3.6, "lifetime_ps": 11, "percent_of_heat": 5.2}, {"branch": 2, "at": "q = (1/5, 0, 1/5)", "equivalent_wavevectors": 8, "frequency_cm-1": 46, "speed_km_per_s": 3.6, "lifetime_ps": 5.0, "percent_of_heat": 3.9}, {"branch": 1, "at": "q = (0, 0, 1/5)", "equivalent_wavevectors": 2, "frequency_cm-1": 31, "speed_km_per_s": 3.5, "lifetime_ps": 15, "percent_of_heat": 3.3}, {"branch": 2, "at": "q = (0, 0, 1/5)", "equivalent_wavevectors": 2, "frequency_cm-1": 31, "speed_km_per_s": 3.5, "lifetime_ps": 15, "percent_of_heat": 3.3}], "heat_capacity_weighted_anharmonic_linewidth_percent_of_frequency": 6.3, "that_linewidth_without_four_phonon_scattering_percent": 3.6, "cubic_forces_at_classical_thermal_displacements_percent_of_harmonic": 21, "four_phonon_percent_of_heat_carrying_phonons_scattering": 32, "tunnelling_percent_of_conductivity": 41}, "structure": {"origin_choice": 2, "cell": {"a": 7.767, "c": 7.843}, "sites": [["Ca", "4d", 0.25, 0.25, 0.2203], ["Fe", "2a", 0.75, 0.25, 0.75], ["Fe", "2b", 0.75, 0.25, 0.25], ["Sn", "8e", 0, 0, 0], ["O", "8f", 0.0635, 0.9365, 0.25], ["O", "8g", 0.25, 0.0679, 0.9602], ["O", "8g", 0.25, 0.5454, 0.5844]], "relaxed_in": "r²SCAN+U (U = 2.5 eV on Fe)", "starting_structure": "a calculated one from the Open Quantum Materials Database"}, "ground_state": {"method": "r²SCAN+U", "program": "dft", "energy_above_hull_meV_per_atom": 6, "magnetic_order": "ferromagnetic", "kind_of_order_is_decided_in_this_method": false}, "notes_on_the_results": {"notes": ["Those differ slightly, which adds to the error of any difference between the runs, and can by itself fail a check.", "The values by direction aren't settled, since the mesh of phonons is too coarse for them.", "The conductivity would be 41% higher without four-phonon scattering, and unchanged in the relaxation-time approximation.", "Our own correction for the longest sound waves, which phono3py's mesh samples poorly, gives 12% of the conductivity.", "The grains' walls are taken to scatter every phonon. The conductivity in grains includes 1.0 W/(m K) of tunnelling, which was calculated again with the walls' scattering added to the modes' widths.", "Tunnelling isn't calculated again for the mean values without four-phonon scattering and with one isotope of each element, but is held at 1.0 W/(m K).", "By the fitted force constants, the lowest optical mode at Γ is 60 cm⁻¹, moving the atoms mostly perpendicular to c, with 46% of its kinetic energy on Ca, 23% on Sn, 20% on O and 11% on Fe; and the lowest mode of the waves that double the cell, at Z, is 60 cm⁻¹, moving the atoms mostly perpendicular to c, with 45% of its kinetic energy on Ca, 36% on Sn and 18% on O (11% on O2). A mode can be low because its atoms are heavy, so these shares needn't show which atom is held most loosely.", "At 600 K its phonons are strongly damped. Heat then also shifts their frequencies, which is left out, and can change the value by a third or more.", "A separate calculation of its harmonic spectrum, by frozen waves, found no imaginary mode at its own wavevectors.", "The remaining notes are on the crystal's structure and ground state.", "The lowest calculated mixture of competing phases rests on the fitted energy of Fe, with which that metal's compounds are usually off by 0.1 eV for each of its atoms, and seldom by over 0.3. Alloys and other metal-rich compounds of Fe are left out in r²SCAN+U, and one of them might lower the mixture.", "The magnetic order is undecided, since the lowest states are too close to rank with confidence.", "The gap depends on the order: in r²SCAN+U and on the same k-points, another state, with opposed spins and no net moment, has a gap that is 0.09 eV wider."]}, "run_times": {"this_property": ["Drawing of randomly displaced supercells: 2 s on 4 vCPUs (AMD EPYC).", "r²SCAN+U single point, 39 runs (spin-polarised): from 1.9 min (160 atoms, 4 k-points) to 26 min (200 atoms, 2×2×2 k-mesh) on 16 vCPUs, summing to 3.5 h.", "r²SCAN+U single point, with its SCF unconverged (200 atoms, 4 k-points, spin-polarised): 3.5 h on 16 vCPUs (AMD EPYC).", "r²SCAN+U single point (200 atoms, 4 k-points, spin-polarised): 3.9 h on 32 vCPUs (Intel Xeon).", "PBEsol+U single point, 2 runs (40 atoms, 3×3×3 k-mesh, spin-polarised): 27 to 30 s each on 4 vCPUs (AMD EPYC).", "PBEsol+U single point, 2 runs (40 atoms, spin-polarised): 21 s (5×5×5 k-mesh) and 24 s (128 k-points) on 16 vCPUs (AMD EPYC).", "PBEsol+U search for the lowest filling of the orbitals (40 atoms, 8 k-points, spin-polarised, light settings): 17 min on 4 vCPUs (AMD EPYC).", "PBEsol+U relaxation (40 atoms, 36 k-points, spin-polarised, 5 steps): 19 s on 16 vCPUs (AMD EPYC).", "PBEsol+U single point with band energies, 2 runs (40 atoms, 5×5×5 k-mesh, spin-polarised): 26 s (bands at 3 k-points) and 39 s (bands at 54 k-points) on 16 vCPUs (AMD EPYC).", "PBEsol+U DFPT permittivity and Born charges with their ground state (40 atoms, 48 k-points, 4×4×4 k-mesh for the field's response in a reduced basis, spin-polarised): 7.3 min on 32 vCPUs (AMD EPYC).", "phono3py and FourPhonon, phonon Boltzmann transport with three-phonon scattering and randomly sampled four-phonon processes, after a fit of force constants to given forces (40 atoms, 125 three-phonon q-points): 3.8 min on 16 vCPUs (Intel Xeon).", "Together these used 243 vCPU-hours."]}}